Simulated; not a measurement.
{"formula": "ThVB4", "space_group": "Cmmm", "property": "plasma frequency and Fermi velocity", "method": {"name": "r²SCAN", "program": "The DFT code and BoltzTraP2 26.3.1", "known_error": "In our tests on 28 metals, its plasma frequencies missed the measured ones by 13% in the median and were mostly too high, most of all in the magnets Fe and FeSn, at 1.7 and 2.6 times the measured."}, "notes": ["BoltzTraP2 interpolated the bands from 4732 irreducible k-points. The sums over the Fermi surface are at 300 K, without spin–orbit coupling. The plasma frequency is Drude's, unscreened. All electrons are taken to have one mean free path λ, which isn't calculated. Correlations that make electrons heavier are left out.", "These are the figures of the magnetic order that is given, and can change much with that order.", "The remaining notes are on the crystal's structure and ground state.", "r²SCAN can give a metal moments that are too large, or that the real one lacks, and can choose the wrong order."], "caution": "Some of these results are doubtful; see the notes after them.", "structure": {"cell": {"a": 7.465, "b": 9.601, "c": 3.693}, "sites": [["Th", "4i", 0, 0.1976, 0], ["V", "4g", 0.3363, 0, 0], ["B", "4h", 0.1331, 0, 0.5], ["B", "4j", 0, 0.411, 0.5], ["B", "8q", 0.2208, 0.3458, 0.5]], "relaxed_in": "r²SCAN", "starting_structure": "a calculated one from the Materials Project"}, "values": {"plasma_frequency_eV": 1.11, "rms_fermi_velocity_1e5_m_per_s": 2.46, "resistivity_times_mean_free_path_1e-16_ohm_m2": 107, "lowest_plasma_frequency_eV": 0.94, "highest_plasma_frequency_eV": 1.39, "resistivity_times_mean_free_path_along_best_axis_1e-16_ohm_m2": 73.5, "resistivity_times_mean_free_path_along_worst_axis_1e-16_ohm_m2": 148}, "ground_state": {"method": "r²SCAN", "program": "dft", "energy_above_hull_meV_per_atom": 0, "magnetic_order": "antiferromagnetic"}, "notes_on_the_results": {"notes": ["The plasma frequency is 1.39 eV along c, 0.95 along a and 0.94 along b, with a root mean square of 1.11. On their own k-mesh, these sums have 0.086 states per eV and atom at the Fermi level.", "The resistivity times λ is 73.5 × 10⁻¹⁶ Ω m² along c, 131 along b and 148 along a, with a harmonic mean of 107.", "In this method it has few carriers, whose number rests on a slight overlap of the bands, so these figures are only rough."]}, "run_times": {"this_property": ["r²SCAN single point with band energies, 14 runs (12 atoms, 704 k-points, spin-polarised): from 22 s (bands at 112 k-points) to 64 s (bands at 947 k-points) on 16 vCPUs (AMD EPYC), summing to 10 min.", "BoltzTraP2, band interpolation and Boltzmann transport, 4 runs (12 atoms): from 3 s (4 bands, 112 irreducible k-points) to 15 s (6 bands, 1,720 irreducible k-points) on 4 vCPUs (Intel Xeon), summing to 28 s.", "BoltzTraP2, band interpolation and Boltzmann transport (12 atoms, 6 bands, 4,732 irreducible k-points): 84 s on 32 vCPUs (AMD EPYC).", "Together these used 3.5 vCPU-hours."]}}